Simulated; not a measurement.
{"series": "Binding of C₃H₃N₂⁻, to give M(III) with 1 × pyrazole, at a net charge of +2", "what_changes": "the element M", "about": "These values are gathered from the members' own records, and the series may have further members that aren't given here. A pair of members is compared in the methods that have both. The methods disagree on it if two put it in opposite orders, each by more than any stated margin, and it's otherwise too close to tell if one is within that margin. Signs are counted likewise. A percentage is null where the mean size is within the margin. Agreement between methods doesn't show that they're right.", "quantities": [{"quantity": "log₁₀ K of binding, with 12 outer waters", "methods_and_checks": ["Single points in def2-TZVPD and SMD water, with any CCSD(T) in a local approximation (DLPNO) and near its basis limit, on B3LYP-D4's structures and vibrations of the lowest forms that a learned potential proposed, at 25 °C. Any CCSD(T) has ωB97M-V's outer waters. All methods share their arrangements, which scatter by about 6 kJ/mol a solute, so small differences between members may be chance. Against 553 binding constants that were measured, or follow from measured constants, ωB97M-V's values with 12 outer waters were 2.5 powers of ten off on average (50% of their mean size), with a mean error of +1.8. The other methods' average misses were: PBE0-D3(BJ) 3.3, r²SCAN-D4 2.9, CCSD(T) 2.5 (on 131). Between like-charged cases that differ only in the ion or the ligand, the 2741 changes were off by 67% of their measured mean size, and 92% of the 1754 of a power of ten or more had the right sign. Within one oxidation state, the 2708 changes were off by 67% of their measured mean size, and 92% of the 1736 of a power of ten or more had the right sign. The check of ωB97M-V, whose marks were 2 powers of ten, 50% and 85%, was missed."], "members": [{"member": "Cr", "note": "[Cr(H₂O)₆]³⁺ + C₃H₃N₂⁻ ⇌ [Cr(C₃H₄N₂)(OH)(H₂O)₄]²⁺ + H₂O.", "ωB97M-V": 15.6, "PBE0-D3(BJ)": 15.3, "r²SCAN-D4": 14.4}, {"member": "Fe", "note": "[Fe(H₂O)₆]³⁺ + C₃H₃N₂⁻ ⇌ [Fe(C₃H₄N₂)(OH)(H₂O)₄]²⁺ + H₂O.", "ωB97M-V": 13.8, "PBE0-D3(BJ)": 13.2, "r²SCAN-D4": 12.6}, {"member": "Co", "note": "[Co(H₂O)₆]³⁺ + C₃H₃N₂⁻ ⇌ [Co(C₃H₄N₂)(OH)(H₂O)₄]²⁺ + H₂O.", "ωB97M-V": 20.0, "PBE0-D3(BJ)": 19.5, "r²SCAN-D4": 19.1, "CCSD(T)": 22.3}, {"member": "Ga", "note": "[Ga(H₂O)₆]³⁺ + C₃H₃N₂⁻ ⇌ [Ga(C₃H₄N₂)(OH)(H₂O)₄]²⁺ + H₂O.", "ωB97M-V": 13.7, "PBE0-D3(BJ)": 13.4, "r²SCAN-D4": 12.7, "CCSD(T)": 14.1}, {"member": "Ru", "note": "[Ru(H₂O)₆]³⁺ + C₃H₃N₂⁻ ⇌ [Ru(C₃H₄N₂)(OH)(H₂O)₄]²⁺ + H₂O.", "ωB97M-V": 19.4, "PBE0-D3(BJ)": 18.7, "r²SCAN-D4": 18.6}, {"member": "Rh", "note": "[Rh(H₂O)₆]³⁺ + C₃H₃N₂⁻ ⇌ [Rh(C₃H₄N₂)(OH)(H₂O)₄]²⁺ + H₂O.", "ωB97M-V": 19.9, "PBE0-D3(BJ)": 20.3, "r²SCAN-D4": 20.2, "CCSD(T)": 21.8}, {"member": "In", "note": "[In(H₂O)₆]³⁺ + C₃H₃N₂⁻ ⇌ [In(C₃H₄N₂)(OH)(H₂O)₄]²⁺ + H₂O. Its record lists a doubt.", "ωB97M-V": 14.4, "PBE0-D3(BJ)": 12.9, "r²SCAN-D4": 12.1, "CCSD(T)": 14.5}, {"member": "Ir", "note": "[Ir(H₂O)₆]³⁺ + C₃H₃N₂⁻ ⇌ [Ir(C₃H₄N₂)(OH)(H₂O)₄]²⁺ + H₂O. Its record lists a doubt.", "ωB97M-V": 21.0, "PBE0-D3(BJ)": 21.6, "r²SCAN-D4": 21.4, "CCSD(T)": 22.6}, {"member": "Au", "note": "[Au(H₂O)₄]³⁺ + C₃H₃N₂⁻ ⇌ [Au(C₃H₄N₂)(OH)(H₂O)₂]²⁺ + H₂O.", "ωB97M-V": 27.2, "PBE0-D3(BJ)": 25.5, "r²SCAN-D4": 24.0, "CCSD(T)": 29.7}, {"member": "Bi", "note": "[Bi(H₂O)₈]³⁺ + C₃H₃N₂⁻ ⇌ [Bi(C₃H₄N₂)(OH)(H₂O)₄]²⁺ + 3 H₂O.", "ωB97M-V": 13.8, "PBE0-D3(BJ)": 13.3, "r²SCAN-D4": 11.3, "CCSD(T)": 15.8}], "agreement": {"margin": 0.5, "all methods": {"on_each_member's_sign": {"agree": 10, "disagree": 0}, "on_each_pair's_order": {"agree": 35, "disagree": 3, "too_close_to_tell": 7}}, "PBE0-D3(BJ) against ωB97M-V": {"on_each_member's_sign": {"agree": 10, "disagree": 0}, "on_each_pair's_order": {"agree": 37, "disagree": 0, "too_close_to_tell": 8}, "mean_difference": -0.51, "mean_absolute_difference_as_percent_of_the_mean_size": 4.0, "mean_absolute_difference_in_changes_between_members_as_percent_of_their_mean_size": 16.5}, "r²SCAN-D4 against ωB97M-V": {"on_each_member's_sign": {"agree": 10, "disagree": 0}, "on_each_pair's_order": {"agree": 37, "disagree": 1, "too_close_to_tell": 7}, "mean_difference": -1.24, "mean_absolute_difference_as_percent_of_the_mean_size": 7.7, "mean_absolute_difference_in_changes_between_members_as_percent_of_their_mean_size": 27.2}, "CCSD(T) against ωB97M-V": {"on_each_member's_sign": {"agree": 7, "disagree": 0}, "on_each_pair's_order": {"agree": 16, "disagree": 1, "too_close_to_tell": 4}, "mean_difference": 1.54, "mean_absolute_difference_as_percent_of_the_mean_size": 8.3, "mean_absolute_difference_in_changes_between_members_as_percent_of_their_mean_size": 18.8}}}, {"quantity": "log₁₀ K of binding, with no outer waters", "methods_and_checks": ["Single points in def2-TZVPD and SMD water, with any CCSD(T) in a local approximation (DLPNO) and near its basis limit, on B3LYP-D4's structures and vibrations of the lowest forms that a learned potential proposed, at 25 °C. Each species' form was chosen by ωB97M-V, allowing for outer waters, and so needn't be its lowest without them, or in another method. Against 553 binding constants that were measured, or follow from measured constants, ωB97M-V's values with no outer waters were 9.3 powers of ten off on average (185% of their mean size), with a mean error of +9.3. The other methods' average misses were: PBE0-D3(BJ) 10.0, r²SCAN-D4 10.1, LC-ωPBE-D3(BJ) 10.4, CCSD(T) 9.1 (on 188). Between like-charged cases that differ only in the ion or the ligand, the 2741 changes were off by 121% of their measured mean size, and 93% of the 1754 of a power of ten or more had the right sign. Within one oxidation state, the 2708 changes were off by 120% of their measured mean size, and 93% of the 1736 of a power of ten or more had the right sign. The check of ωB97M-V, whose marks were 2 powers of ten, 50% and 85%, was missed."], "members": [{"member": "Cr", "note": "[Cr(H₂O)₆]³⁺ + C₃H₃N₂⁻ ⇌ [Cr(C₃H₄N₂)(OH)(H₂O)₄]²⁺ + H₂O.", "ωB97M-V": 27.8, "PBE0-D3(BJ)": 29.3, "r²SCAN-D4": 29.2, "LC-ωPBE-D3(BJ)": 30.3}, {"member": "Fe", "note": "[Fe(H₂O)₆]³⁺ + C₃H₃N₂⁻ ⇌ [Fe(C₃H₄N₂)(OH)(H₂O)₄]²⁺ + H₂O.", "ωB97M-V": 29.4, "PBE0-D3(BJ)": 31.0, "r²SCAN-D4": 31.5, "LC-ωPBE-D3(BJ)": 32.3}, {"member": "Co", "note": "[Co(H₂O)₆]³⁺ + C₃H₃N₂⁻ ⇌ [Co(C₃H₄N₂)(OH)(H₂O)₄]²⁺ + H₂O.", "ωB97M-V": 32.8, "PBE0-D3(BJ)": 34.4, "r²SCAN-D4": 34.3, "LC-ωPBE-D3(BJ)": 36.1, "CCSD(T)": 35.1}, {"member": "Ga", "note": "[Ga(H₂O)₆]³⁺ + C₃H₃N₂⁻ ⇌ [Ga(C₃H₄N₂)(OH)(H₂O)₄]²⁺ + H₂O.", "ωB97M-V": 26.3, "PBE0-D3(BJ)": 27.2, "r²SCAN-D4": 26.5, "LC-ωPBE-D3(BJ)": 28.3, "CCSD(T)": 26.7}, {"member": "Ru", "note": "[Ru(H₂O)₆]³⁺ + C₃H₃N₂⁻ ⇌ [Ru(C₃H₄N₂)(OH)(H₂O)₄]²⁺ + H₂O.", "ωB97M-V": 34.1, "PBE0-D3(BJ)": 36.3, "r²SCAN-D4": 37.0, "LC-ωPBE-D3(BJ)": 35.8}, {"member": "Rh", "note": "[Rh(H₂O)₆]³⁺ + C₃H₃N₂⁻ ⇌ [Rh(C₃H₄N₂)(OH)(H₂O)₄]²⁺ + H₂O.", "ωB97M-V": 34.4, "PBE0-D3(BJ)": 36.5, "r²SCAN-D4": 36.6, "LC-ωPBE-D3(BJ)": 37.0, "CCSD(T)": 36.3}, {"member": "In", "note": "[In(H₂O)₆]³⁺ + C₃H₃N₂⁻ ⇌ [In(C₃H₄N₂)(OH)(H₂O)₄]²⁺ + H₂O. Its record lists a doubt.", "ωB97M-V": 24.0, "PBE0-D3(BJ)": 25.0, "r²SCAN-D4": 24.5, "LC-ωPBE-D3(BJ)": 25.9, "CCSD(T)": 24.1}, {"member": "Ir", "note": "[Ir(H₂O)₆]³⁺ + C₃H₃N₂⁻ ⇌ [Ir(C₃H₄N₂)(OH)(H₂O)₄]²⁺ + H₂O. Its record lists a doubt.", "ωB97M-V": 33.8, "PBE0-D3(BJ)": 36.1, "r²SCAN-D4": 36.4, "LC-ωPBE-D3(BJ)": 36.1, "CCSD(T)": 35.3}, {"member": "Au", "note": "[Au(H₂O)₄]³⁺ + C₃H₃N₂⁻ ⇌ [Au(C₃H₄N₂)(OH)(H₂O)₂]²⁺ + H₂O.", "ωB97M-V": 52.0, "PBE0-D3(BJ)": 54.1, "r²SCAN-D4": 53.4, "LC-ωPBE-D3(BJ)": 54.4, "CCSD(T)": 54.5}, {"member": "Bi", "note": "[Bi(H₂O)₈]³⁺ + C₃H₃N₂⁻ ⇌ [Bi(C₃H₄N₂)(OH)(H₂O)₄]²⁺ + 3 H₂O.", "ωB97M-V": 23.4, "PBE0-D3(BJ)": 24.4, "r²SCAN-D4": 22.7, "LC-ωPBE-D3(BJ)": 26.6, "CCSD(T)": 25.4}], "agreement": {"margin": 0.5, "all methods": {"on_each_member's_sign": {"agree": 10, "disagree": 0}, "on_each_pair's_order": {"agree": 39, "disagree": 1, "too_close_to_tell": 5}}, "PBE0-D3(BJ) against ωB97M-V": {"on_each_member's_sign": {"agree": 10, "disagree": 0}, "on_each_pair's_order": {"agree": 42, "disagree": 0, "too_close_to_tell": 3}, "mean_difference": 1.63, "mean_absolute_difference_as_percent_of_the_mean_size": 5.1, "mean_absolute_difference_in_changes_between_members_as_percent_of_their_mean_size": 7.2}, "r²SCAN-D4 against ωB97M-V": {"on_each_member's_sign": {"agree": 10, "disagree": 0}, "on_each_pair's_order": {"agree": 42, "disagree": 0, "too_close_to_tell": 3}, "mean_difference": 1.41, "mean_absolute_difference_as_percent_of_the_mean_size": 4.9, "mean_absolute_difference_in_changes_between_members_as_percent_of_their_mean_size": 15.3}, "LC-ωPBE-D3(BJ) against ωB97M-V": {"on_each_member's_sign": {"agree": 10, "disagree": 0}, "on_each_pair's_order": {"agree": 40, "disagree": 1, "too_close_to_tell": 4}, "mean_difference": 2.48, "mean_absolute_difference_as_percent_of_the_mean_size": 7.8, "mean_absolute_difference_in_changes_between_members_as_percent_of_their_mean_size": 7.4}, "CCSD(T) against ωB97M-V": {"on_each_member's_sign": {"agree": 7, "disagree": 0}, "on_each_pair's_order": {"agree": 19, "disagree": 1, "too_close_to_tell": 1}, "mean_difference": 1.53, "mean_absolute_difference_as_percent_of_the_mean_size": 4.7, "mean_absolute_difference_in_changes_between_members_as_percent_of_their_mean_size": 10.1}}}, {"quantity": "the product's shortest bond from the centre to that ligand, in Å", "methods_and_checks": ["B3LYP-D4 in C-PCM water, with no outer waters. Each species' form was chosen by ωB97M-V, allowing for outer waters, and so needn't be its lowest without them, or in another method."], "members": [{"member": "Cr", "note": "In [Cr(C₃H₄N₂)(OH)(H₂O)₄]²⁺.", "B3LYP-D4": 2.022}, {"member": "Fe", "note": "In [Fe(C₃H₄N₂)(OH)(H₂O)₄]²⁺.", "B3LYP-D4": 2.068}, {"member": "Co", "note": "In [Co(C₃H₄N₂)(OH)(H₂O)₄]²⁺.", "B3LYP-D4": 1.905}, {"member": "Ga", "note": "In [Ga(C₃H₄N₂)(OH)(H₂O)₄]²⁺.", "B3LYP-D4": 2.018}, {"member": "Ru", "note": "In [Ru(C₃H₄N₂)(OH)(H₂O)₄]²⁺.", "B3LYP-D4": 2.011}, {"member": "Rh", "note": "In [Rh(C₃H₄N₂)(OH)(H₂O)₄]²⁺.", "B3LYP-D4": 1.995}, {"member": "In", "note": "In [In(C₃H₄N₂)(OH)(H₂O)₄]²⁺.", "B3LYP-D4": 2.209}, {"member": "Ir", "note": "In [Ir(C₃H₄N₂)(OH)(H₂O)₄]²⁺.", "B3LYP-D4": 2.009}, {"member": "Au", "note": "In [Au(C₃H₄N₂)(OH)(H₂O)₂]²⁺.", "B3LYP-D4": 1.99}, {"member": "Bi", "note": "In [Bi(C₃H₄N₂)(OH)(H₂O)₄]²⁺.", "B3LYP-D4": 2.412}]}]}